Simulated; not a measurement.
{"formula": "BiTiBO5", "space_group": "C2/c", "property": "relaxed structure and formation energy", "method": {"name": "r²SCAN", "program": "dft", "known_error": "On oxides and halides in our tests, it missed measured formation enthalpies by 0.07 eV per atom and volumes by 1% on average. Its competing phases and elements may have used any of our builds. Put on one zero, their energies agreed within 0.13 meV per atom in nine of ten, but about one magnetic run in fifty ended in another state."}, "notes": ["A learned potential took the relaxation's first steps, and DFT finished it. No distortion of lower symmetry was looked for, except any that an order of spins or orbitals brings, so the crystal may be unstable against one.", "The values with spin–orbit coupling rest on a further run, with no atom moved. All the others leave it out. In our tests on four compounds of Pb, formation energies lay 0.12 eV per atom below measured enthalpies on average without the coupling, and 0.03 below with it.", "The hull is built from a list of measured and predicted phases of these elements, in the same method. Most of those were relaxed by a learned potential and then loosely by DFT, which in a few left the potential's cell as it was.", "In our tests the cohesive energies of 22 transition metals missed by 0.4 eV per atom on average, and a compound carries its elements' errors in proportion.", "Without spin–orbit coupling, which lowers free atoms of Tl, Pb, Bi and Po, the cohesive energy is too high.", "A label such as O1 counts that element's sites, in the structure's order.", "Our list of phases has no other structure of this formula, so none was compared."], "values": {"formation_energy_eV_per_atom": -2.402, "energy_above_hull_meV_per_atom": 92, "cohesive_energy_eV_per_atom": 5.82, "band_gap_eV": 2.31, "gap_is_direct": false, "least_direct_gap_eV": 2.38, "density_g_per_cm3": 6.68, "volume_Å3_per_atom": 10.8, "magnetic_order": "none", "formation_energy_with_spin_orbit_eV_per_atom": -2.336, "band_gap_with_spin_orbit_eV": 2.26, "least_direct_gap_with_spin_orbit_eV": 2.35, "dimensions_of_bonding": 3, "is_polar": false, "nearest_neighbours_Å": {"B–O": 1.5, "Ti–O": 1.84, "Bi–O": 2.27}, "neighbours": {"Bi": "7 O at 2.27 to 2.63 Å [2 more O at 3.10 Å]", "Ti": "6 O (2 at 1.84, 2 at 2.01 and 2 at 2.03 Å) [TiO₆ octahedron, uneven bonds, angles 87 to 93°]", "B": "4 O (2 at 1.50 and 2 at 1.51 Å)", "O1": "2 Ti at 1.84 Å (139° apart) and 1 Bi at 2.27 Å", "O2": "1 B at 1.50 Å, 1 Ti at 2.03 Å (B–O–Ti 130°) and 2 Bi at 2.43 and 2.63 Å", "O3": "1 B at 1.51 Å, 1 Ti at 2.01 Å (B–O–Ti 145°) and 1 Bi at 2.35 Å"}, "shortest_distances_of_other_pairs_Å": {"Bi–B": 2.92, "Bi–Ti": 3.27, "Ti–Ti": 3.45, "Bi–Bi": 3.98}, "lowest_mixture_of_other_formulas": [{"formula": "Bi2Ti4O11", "space_group": "C2/c", "share_of_atoms": 0.531, "formation_energy_eV_per_atom": -2.752, "structure_is_from": "the Materials Project"}, {"formula": "Bi3B5O12", "space_group": "Pnma", "share_of_atoms": 0.312, "formation_energy_eV_per_atom": -2.15, "structure_is_from": "the Materials Project"}, {"formula": "BiB3O6", "space_group": "Pca2_1", "share_of_atoms": 0.156, "formation_energy_eV_per_atom": -2.307, "structure_is_from": "the Materials Project"}], "energy_above_that_mixture_meV_per_atom": 92}, "structure": {"cell": {"a": 6.373, "b": 8.538, "c": 6.892, "beta": 112.89}, "sites": [["Bi", "4e", 0, 0.3402, 0.25], ["Ti", "4a", 0, 0, 0], ["B", "4e", 0, 0.6821, 0.25], ["O", "4e", 0, 0.0747, 0.25], ["O", "8f", 0.0947, 0.2174, 0.6239], ["O", "8f", 0.1766, 0.4235, 0.903]], "relaxed_in": "r²SCAN", "before_relaxation": {"source": "a calculated one from the Alexandria database", "space_group": "C2/c", "cell": {"a": 6.436, "b": 8.609, "c": 6.967, "beta": 113.11}, "sites": [["Bi", "4e", 0, 0.3394, 0.25], ["Ti", "4a", 0, 0, 0], ["B", "4e", 0, 0.6809, 0.25], ["O", "4e", 0, 0.0734, 0.25], ["O", "8f", 0.0933, 0.2186, 0.6232], ["O", "8f", 0.1766, 0.4247, 0.9016]]}}, "notes_on_the_results": {"notes": ["Through its 7 O, Bi shares edges with 2 Bi, 4 Ti and 1 B, and corners with 4 B. Through its 6 O, Ti shares edges with 4 Bi, and corners with 2 Ti (Ti–O–Ti 139°) and 4 B. Through its 4 O, B shares an edge with 1 Bi, and corners with 4 Bi and 4 Ti.", "The formation energy is relative to rhombohedral Bi, ω-Ti (lower in r²SCAN than its usual form), α-rhombohedral B and O₂ molecules.", "No moments survive from a start with parallel spins.", "The band gap is indirect, from Γ to the zone-boundary point k = (0.5, 0.5, 0). The least direct gap lies at Γ. Here k is in the reciprocal axes of the conventional cell.", "Without spin–orbit coupling, a wide gap in r²SCAN of an oxide of Bi is typically within about 10% of the measured edge of absorption."]}, "run_times": {"relaxation_and_ground_state": ["The learned potential PET-MAD, first guess at the structure, which DFT may not use (16 atoms): 14 s on 4 vCPUs (AMD EPYC).", "r²SCAN single point, 2 runs (16 atoms): 8 s (36 k-points) and 14 s (63 k-points, spin-polarised) on 4 vCPUs (AMD EPYC).", "r²SCAN single point (16 atoms, 245 k-points): 7 s on 16 vCPUs (AMD EPYC).", "r²SCAN relaxation (16 atoms, 63 k-points, 5 steps): 7 s on 16 vCPUs (AMD EPYC).", "r²SCAN single point with band energies (16 atoms, 63 k-points, bands at 115 k-points): 8 s on 16 vCPUs (AMD EPYC).", "r²SCAN single point with band energies (16 atoms, 63 k-points, bands at 37 k-points): 9 s on 4 vCPUs (AMD EPYC).", "r²SCAN+SOC single point with band energies (16 atoms, 36 k-points, bands at 12 k-points): 11 s on 16 vCPUs (AMD EPYC).", "Together these used 12 vCPU-minutes."]}}